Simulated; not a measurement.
{"formula": "CaPt4Ga2", "space_group": "P4_2/mnm", "property": "optical response and colour of a metal", "method": {"name": "r²SCAN", "program": "dft", "known_error": "In our tests on 21 metals, its reflectance near 633 nm missed the measured one by 4 percentage points in the median, but by 19 to 28 in copper, TiN and AuAl₂, and in an earlier test by 38 in VN."}, "notes": ["The spectrum is that of independent particles, without local fields or spin–orbit coupling. The free electrons' damping isn't calculated, but taken as 0.1 eV. The transitions between bands are smeared by 0.1 eV, and their lifetimes, which would smooth peaks and dips, are left out.", "A reflectance is a flat surface's at normal incidence, and the colour is that of its mirror reflection in daylight. They and ε are means over polarisations. The film is free-standing and has that mean ε, and the sunlight is AM1.5G. The sphere is far smaller than the wavelength, and a value for a range is a mean over photon energy. The dip is the lowest clear local minimum from 390 to 750 nm, and its place is only rough.", "The lowest plasmon is taken as the first energy at which ε₁ rises through zero with an ε₂ under 2, or under 5 if that zero is sharp. The strongest peak of energy loss can lie far higher. Over 8 eV ε₁ often grazes zero, so the plasmon can be many eV wide, and another zero could have counted. Its energy hasn't been tested against measurement."], "structure": {"cell": {"a": 7.784, "c": 3.973}, "sites": [["Ca", "2a", 0, 0, 0], ["Pt", "8i", 0.1662, 0.5803, 0], ["Ga", "4f", 0.2738, 0.2738, 0]], "relaxed_in": "r²SCAN", "starting_structure": "a calculated one from the Alexandria database"}, "values": {"unscreened_plasma_energy_of_free_electrons_eV": 5.09, "least_unscreened_plasma_energy_over_polarisations_eV": 3.85, "polarisation_of_plasmon_and_onset": "along c", "lowest_plasmon_eV": 13.72, "interband_onset_eV": null, "reflectance_percent": {"450 nm": 54, "550 nm": 56, "633 nm": 53, "650 nm": 54}, "permittivity_at_633_nm": {"ε1": 3.5, "ε2": 20}, "dip_in_reflectance": {"wavelength_nm": 620, "reflectance_percent": 52}, "interband_ε2": {"0.5 eV": 32, "0.75 eV": 20, "1 eV": 19, "1.25 eV": 22, "1.5 eV": 19, "2 eV": 20, "3 eV": 14, "5 eV": 5.3}, "colour_CIELAB": {"L*": 79, "a*": -3, "b*": 1, "C*": 3}, "sunlight_absorbed_by_an_opaque_piece_percent": 41, "daylight_through_a_10_nm_film_percent": 21, "width_of_hyperbolic_range_eV": 0.0, "absorption_of_a_small_sphere_in_water_um2_per_um3": {"400 to 700 nm": 15, "700 to 1350 nm": 5.1}, "mean_interband_ε2_from_800_to_2500_nm": 21}, "ground_state": {"method": "r²SCAN", "program": "dft", "energy_above_hull_meV_per_atom": 29, "magnetic_order": "none"}, "notes_on_the_results": {"notes": ["The free electrons' plasma energy is 5.09 eV (3.8 across c and 6.9 along c). The plasmon is given for light polarised along c, where the crystal conducts best. That polarisation's ε₁ first rises through zero at 4.88 eV, but with an ε₂ of 5.0 that is too damped to count as a plasmon. With such a loss a zero counts only if its width is under a fifth of its energy, and this one's width is 3.34 eV. The lowest zero that is sharp, or has little loss, is the plasmon at 13.72 eV.", "For light polarised along c, the ε₂ of the transitions between bands is already over 1 at 0.3 eV, the lowest energy that is looked at, so no onset is given. A clear window, in which it stays under 1 just above the plasmon, is looked for only where the plasmon lies under 5 eV.", "At 633 nm, by axis, ε is 7.0 + 25i across c and −3.5 + 11i along c.", "The absorption of a small sphere of it in water has no strong, clear peak between 0.5 and 5 eV, but rises to 64 μm² per μm³ by 5 eV. The sphere's plasmon needs ε₁ near −3.5 and a small ε₂.", "From 0.90 eV to 2.21 eV, ε₁ is negative for one polarisation and positive for another, and that is the widest of several such stretches. But to count as hyperbolic it has to be larger in size than ε₂ in both, and no such range is 0.05 eV wide. Within that stretch it comes nearest at 1.72 eV, where ε is 9.1 + 22i across c and −12 + 12i along c."]}, "run_times": {"this_property": ["r²SCAN single point with independent-particle optics (14 atoms, 252 k-points, 63-point k-mesh for the optics, 234 bands, k·p interpolation between the k-points): 1.8 min on 4 vCPUs (AMD EPYC)."]}}